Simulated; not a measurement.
{"formula": "La2Pd7Al12", "space_group": "P-6", "property": "relaxed structure and formation energy", "method": {"name": "r²SCAN", "program": "dft", "known_error": "On alloys and other crystals with few anions or none in our tests, it missed measured formation enthalpies by 0.05 eV per atom and volumes by 1.5% on average. Its competing phases and elements may have used any of our builds. Put on one zero, their energies agreed within 0.13 meV per atom in nine of ten, but about one magnetic run in fifty ended in another state."}, "notes": ["A learned potential took the relaxation's first steps, and DFT finished it. No distortion of lower symmetry was looked for, except any that an order of spins or orbitals brings, so the crystal may be unstable against one.", "The hull is built from a list of measured and predicted phases of these elements, in the same method. Most of those were relaxed by a learned potential and then loosely by DFT, which in a few left the potential's cell as it was.", "In our tests the cohesive energies of 22 transition metals missed by 0.4 eV per atom on average, and a compound carries its elements' errors in proportion.", "The states at the Fermi level are averaged over about 0.1 eV.", "A label such as La1 counts that element's sites, in the structure's order.", "The formation energy is relative to double hcp La, fcc Pd (ferromagnetic in r²SCAN, unlike the real metal; the moments lower that metal by about 10 meV per Pd atom) and fcc Al.", "Our list of phases has no other structure of this formula, so none was compared."], "values": {"formation_energy_eV_per_atom": -0.81, "energy_above_hull_meV_per_atom": 14, "cohesive_energy_eV_per_atom": 4.6, "band_gap_eV": 0.0, "states_at_fermi_level_per_eV_per_atom": 0.25, "unenhanced_sommerfeld_coefficient_mJ_per_K2_per_mol_of_atoms": 0.6, "density_g_per_cm3": 6.19, "volume_Å3_per_atom": 17.21, "magnetic_order": "none", "dimensions_of_bonding": 3, "is_polar": false, "nearest_neighbours_Å": {"Pd–Al": 2.49, "La–Al": 3.24, "La–Pd": 3.25}, "neighbours": {"La1": "6 Pd at 3.25 Å and 12 Al (3 at 3.26, 3 at 3.35 and 6 at 3.44 Å)", "La2": "9 Al (6 at 3.24 and 3 at 3.55 Å) and 6 Pd at 3.49 Å", "Pd1": "9 Al (3 at 2.49 and 6 at 2.74 Å) and 3 Pd at 3.06 Å [distorted anticuboctahedron]", "Pd2": "8 Al at 2.57 to 3.03 Å, 1 Pd at 3.06 Å and 2 La at 3.49 Å", "Pd3": "7 Al at 2.54 to 2.66 Å and 2 La at 3.25 Å", "Al1": "4 Pd (2 at 2.58, 1 at 2.59 and 1 at 2.66 Å), 3 Al (1 at 2.75 and 2 at 2.85 Å) and 3 La (2 at 3.24 and 1 at 3.35 Å)", "Al2": "5 Pd (4 at 2.49 to 2.59 and 1 at 3.03 Å), 5 Al (1 at 2.75 and 4 at 2.85 Å) and 1 La at 3.26 Å", "Al3": "4 Pd (1 at 2.54, 1 at 2.66 and 2 at 2.73 Å), 5 Al (1 at 2.74 and 4 at 2.85 Å) and 3 La (2 at 3.44 and 1 at 3.55 Å)", "Al4": "5 Pd (3 at 2.57 and 2 at 2.74 Å) and 5 Al (1 at 2.74, 2 at 2.85 and 2 at 3.01 Å)"}, "lowest_mixture_of_other_formulas": [{"formula": "La2Pd9Al16", "space_group": "Immm", "share_of_atoms": 0.771, "formation_energy_eV_per_atom": -0.808, "structure_is_by_analogy": true}, {"formula": "LaPd2Al3", "space_group": "P6/mmm", "share_of_atoms": 0.229, "formation_energy_eV_per_atom": -0.877, "structure_is_from": "the Materials Project"}], "energy_above_that_mixture_meV_per_atom": 14}, "structure": {"cell": {"a": 9.932, "c": 4.23}, "sites": [["La", "1a", 0, 0, 0], ["La", "1d", "1/3", "2/3", 0.5], ["Pd", "1e", "2/3", "1/3", 0], ["Pd", "3j", 0.0168, 0.4556, 0], ["Pd", "3k", 0.2504, 0.2454, 0.5], ["Al", "3j", 0.1504, 0.7642, 0], ["Al", "3j", 0.3778, 0.2086, 0], ["Al", "3k", 0.0138, 0.28, 0.5], ["Al", "3k", 0.5482, 0.416, 0.5]], "relaxed_in": "r²SCAN", "before_relaxation": {"source": "a calculated one from the Alexandria database", "space_group": "P-6", "cell": {"a": 9.985, "c": 4.257}, "sites": [["La", "1a", 0, 0, 0], ["La", "1d", "1/3", "2/3", 0.5], ["Pd", "1e", "2/3", "1/3", 0], ["Pd", "3j", 0.0185, 0.455, 0], ["Pd", "3k", 0.2493, 0.2432, 0.5], ["Al", "3j", 0.1498, 0.7621, 0], ["Al", "3j", 0.3762, 0.2061, 0], ["Al", "3k", 0.0153, 0.2802, 0.5], ["Al", "3k", 0.5457, 0.4163, 0.5]]}}, "notes_on_the_results": {"notes": ["The relaxed crystal is itself among the listed phases, one from Alexandria.", "No lower state came from starting with parallel spins."]}, "run_times": {"relaxation_and_ground_state": ["The learned potential PET-MAD, first guess at the structure, which DFT may not use (21 atoms): 19 s on 4 vCPUs (AMD EPYC).", "r²SCAN single point, 2 runs (21 atoms): 18 s (144 k-points, light settings) and 48 s (54 k-points, spin-polarised) on 4 vCPUs (AMD EPYC).", "r²SCAN single point, 3 runs (21 atoms): from 14 s to 17 s (both of those: 144 k-points, spin-polarised, light settings) on 16 vCPUs (AMD EPYC), summing to 47 s.", "r²SCAN relaxation, 2 runs (21 atoms): 19 s (144 k-points, 5 steps) and 22 s (300 k-points, 4 steps) on 16 vCPUs (AMD EPYC).", "r²SCAN single point with band energies (21 atoms, 144 k-points, bands at 109 k-points): 31 s on 16 vCPUs (AMD EPYC).", "Together these used 37 vCPU-minutes."]}}